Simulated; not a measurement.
{"formula": "C13H16FNO", "space_group": "P2_1", "property": "electric field gradients and quadrupole couplings", "method": {"name": "r²SCAN+rVV10", "program": "dft", "known_error": "In our tests on 74 crystals, 83 quadrupole couplings of various elements lay typically 10% from the measured ones, and within 25% four times in five, though small ones can be far off."}, "notes": ["The gradients are for atoms at rest. Vzz is the tensor's principal value of largest size. A coupling is the size of eQVzz/h, for the isotope's tabulated quadrupole moment Q (Stone, IAEA, INDC(NDS)-0833, 2021). A site's number counts its element's sites in the structure's order.", "Our tests had no ²H, and no ¹⁴N in a molecule. Where water or a CH₃, NH₃ or NH₄ group turns, a measured coupling is an average, and can be far smaller.", "The remaining notes are on the crystal's structure and ground state.", "In a crystal of molecules, the gap in r²SCAN+rVV10 was typically 35 to 45% narrower than by G₀W₀ in our tests."], "caution": "Some of these results are doubtful; see the notes after them.", "structure": {"cell": {"a": 5.119, "b": 6.424, "c": 16.325, "beta": 90.86}, "sites": [["C", "2a", 0.0172, 0, 0.2226], ["C", "2a", 0.0365, 0.6738, 0.8363], ["C", "2a", 0.0967, 0.5151, 0.1151], ["C", "2a", 0.115, 0.0193, 0.9395], ["C", "2a", 0.1347, 0.3432, 0.1652], ["C", "2a", 0.161, 0.1328, 0.543], ["C", "2a", 0.1605, 0.2228, 0.6927], ["C", "2a", 0.1878, 0.3076, 0.6058], ["C", "2a", 0.2435, 0.6832, 0.8924], ["C", "2a", 0.2854, 0.8511, 0.9439], ["C", "2a", 0.3298, 0.8756, 0.6478], ["C", "2a", 0.3546, 0.957, 0.5604], ["C", "2a", 0.3595, 0.0519, 0.7099], ["H", "2a", 0.0365, 0.6593, 0.3008], ["H", "2a", 0.0379, 0.5697, 0.4549], ["H", "2a", 0.0404, 0.4281, 0.5951], ["H", "2a", 0.1472, 0.1525, 0.9791], ["H", "2a", 0.1369, 0.8031, 0.6545], ["H", "2a", 0.1863, 0.194, 0.481], ["H", "2a", 0.2308, 0.6456, 0.1191], ["H", "2a", 0.2978, 0.3356, 0.208], ["H", "2a", 0.3258, 0.8305, 0.5163], ["H", "2a", 0.3348, -0.0047, 0.7724], ["H", "2a", 0.3731, 0.4306, 0.7693], ["H", "2a", 0.3802, 0.3817, 0.6011], ["H", "2a", 0.4492, 0.8486, 0.9864], ["H", "2a", 0.4447, 0.62, 0.2935], ["H", "2a", 0.4742, 0.7535, 0.6603], ["H", "2a", 0.4463, 0.5153, 0.4482], ["O", "2a", 0.2426, 0.9689, 0.2485], ["N", "2a", 0.1881, 0.3872, 0.7534], ["F", "2a", 0.411, 0.5212, 0.8994]], "relaxed_in": "r²SCAN+rVV10", "starting_structure": "a measured one from the Crystallography Open Database"}, "values": {"sites": {"C1": {"Vzz_1e21_V_per_m2": 3.09, "asymmetry": 0.25}, "C2": {"Vzz_1e21_V_per_m2": 1.77, "asymmetry": 0.57}, "C3": {"Vzz_1e21_V_per_m2": 2.75, "asymmetry": 0.07}, "C4": {"Vzz_1e21_V_per_m2": 3.24, "asymmetry": 0.09}, "C5": {"Vzz_1e21_V_per_m2": 3.27, "asymmetry": 0.2}, "C6": {"Vzz_1e21_V_per_m2": -0.3, "asymmetry": 0.64}, "C7": {"Vzz_1e21_V_per_m2": 2.93, "asymmetry": 0.18}, "C8": {"Vzz_1e21_V_per_m2": -0.48, "asymmetry": 0.57}, "C9": {"Vzz_1e21_V_per_m2": -4.35, "asymmetry": 0.86}, "C10": {"Vzz_1e21_V_per_m2": 2.33, "asymmetry": 0.25}, "C11": {"Vzz_1e21_V_per_m2": -0.45, "asymmetry": 0.6}, "C12": {"Vzz_1e21_V_per_m2": -0.32, "asymmetry": 0.29}, "C13": {"Vzz_1e21_V_per_m2": -0.48, "asymmetry": 0.76}, "H1": {"Vzz_1e21_V_per_m2": 2.67, "asymmetry": 0.05, "isotope": "2H", "quadrupole_coupling_size_MHz": 0.185, "highest_NQR_line_MHz": 0.141}, "H2": {"Vzz_1e21_V_per_m2": 2.73, "asymmetry": 0.02, "isotope": "2H", "quadrupole_coupling_size_MHz": 0.189, "highest_NQR_line_MHz": 0.142}, "H3": {"Vzz_1e21_V_per_m2": 2.76, "asymmetry": 0.02, "isotope": "2H", "quadrupole_coupling_size_MHz": 0.191, "highest_NQR_line_MHz": 0.144}, "H4": {"Vzz_1e21_V_per_m2": 2.87, "asymmetry": 0.05, "isotope": "2H", "quadrupole_coupling_size_MHz": 0.198, "highest_NQR_line_MHz": 0.151}, "H5": {"Vzz_1e21_V_per_m2": 2.7, "asymmetry": 0.02, "isotope": "2H", "quadrupole_coupling_size_MHz": 0.186, "highest_NQR_line_MHz": 0.141}, "H6": {"Vzz_1e21_V_per_m2": 2.75, "asymmetry": 0.02, "isotope": "2H", "quadrupole_coupling_size_MHz": 0.19, "highest_NQR_line_MHz": 0.143}, "H7": {"Vzz_1e21_V_per_m2": 2.86, "asymmetry": 0.06, "isotope": "2H", "quadrupole_coupling_size_MHz": 0.198, "highest_NQR_line_MHz": 0.151}, "H8": {"Vzz_1e21_V_per_m2": 2.88, "asymmetry": 0.04, "isotope": "2H", "quadrupole_coupling_size_MHz": 0.199, "highest_NQR_line_MHz": 0.151}, "H9": {"Vzz_1e21_V_per_m2": 2.77, "asymmetry": 0.01, "isotope": "2H", "quadrupole_coupling_size_MHz": 0.192, "highest_NQR_line_MHz": 0.144}, "H10": {"Vzz_1e21_V_per_m2": 2.75, "asymmetry": 0.02, "isotope": "2H", "quadrupole_coupling_size_MHz": 0.19, "highest_NQR_line_MHz": 0.144}, "H11": {"Vzz_1e21_V_per_m2": 3.23, "asymmetry": 0.2, "isotope": "2H", "quadrupole_coupling_size_MHz": 0.223, "highest_NQR_line_MHz": 0.178}, "H12": {"Vzz_1e21_V_per_m2": 2.69, "asymmetry": 0.02, "isotope": "2H", "quadrupole_coupling_size_MHz": 0.186, "highest_NQR_line_MHz": 0.14}, "H13": {"Vzz_1e21_V_per_m2": 2.9, "asymmetry": 0.06, "isotope": "2H", "quadrupole_coupling_size_MHz": 0.2, "highest_NQR_line_MHz": 0.154}, "H14": {"Vzz_1e21_V_per_m2": 2.68, "asymmetry": 0.02, "isotope": "2H", "quadrupole_coupling_size_MHz": 0.185, "highest_NQR_line_MHz": 0.139}, "H15": {"Vzz_1e21_V_per_m2": 2.7, "asymmetry": 0.02, "isotope": "2H", "quadrupole_coupling_size_MHz": 0.186, "highest_NQR_line_MHz": 0.141}, "H16": {"Vzz_1e21_V_per_m2": 2.74, "asymmetry": 0.02, "isotope": "2H", "quadrupole_coupling_size_MHz": 0.189, "highest_NQR_line_MHz": 0.143}, "O": {"Vzz_1e21_V_per_m2": -14.4, "asymmetry": 0.4, "isotope": "17O", "quadrupole_coupling_size_MHz": 8.93, "highest_NQR_line_MHz": 2.6}, "N": {"Vzz_1e21_V_per_m2": -7.04, "asymmetry": 0.25, "Vzz_axis": "at 88° to the line to its nearest atom, an H", "isotope": "14N", "quadrupole_coupling_size_MHz": 3.48, "highest_NQR_line_MHz": 2.83}, "F": {"Vzz_1e21_V_per_m2": 27.3, "asymmetry": 0.18}}}, "ground_state": {"method": "r²SCAN+rVV10", "program": "dft", "energy_above_hull_meV_per_atom": 151, "magnetic_order": "none"}, "notes_on_the_results": {"notes": ["By Löwdin's projections, N's p orbital along the axis of Vzz holds 1.59 electrons, and the two across it 1.24 each on average. These counts move charge from anions to cations, so they compare only between sites with like neighbours, and to about 0.03 electron. In our tests such counts followed large changes of a gradient, but not always those of about 10%.", "Where the asymmetry is near 1, Vzz's sign and axis say little."]}, "run_times": {"this_property": ["r²SCAN+rVV10 single point with electric field gradients (64 atoms, 72 k-points): 27 s on 16 vCPUs (AMD EPYC).", "r²SCAN+rVV10 single point (64 atoms, 72 k-points): 34 s on 16 vCPUs (AMD EPYC).", "Together these used 16 vCPU-minutes."]}}